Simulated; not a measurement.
{"formula": "Ag2CdGeS4", "space_group": "Pmn2_1", "property": "refractive index and optical absorption", "method": {"name": "r²SCAN by independent particles, moved to HSE06's gap, without excitons, local fields, phonons or spin–orbit coupling", "program": "dft", "known_error": "In our tests on 54 crystals with direct gaps over 1.2 eV, it missed the refractive index measured below the gap by 3% on average, while Abbe numbers were about a quarter too high, and absorption near the edge was often only half the measured."}, "notes": ["The onsets share the error of HSE06's gap. In our tests on 80 compounds of Cu or Ag, HSE06 missed the measured gap by 0.35 eV on average, and was usually too narrow.", "The remaining notes are on the crystal's structure and ground state.", "r²SCAN puts Cu's and Ag's filled d levels too high, so such a compound's gap is typically 0.6 to 1.1 eV too narrow, and can close."], "caution": "Some of these results are doubtful; see the notes after them.", "values": {"refractive_index_at_long_wavelengths": 2.44, "electronic_permittivity": 5.95, "refractive_index_at_589_nm": 2.7, "refractive_index_at_589_nm_by_polarisation": {"along a": 2.56, "along b": 2.77, "along c": 2.77}, "birefringence_at_long_wavelengths": 0.075, "birefringence_at_589_nm": 0.205, "abbe_number": null, "onset_of_direct_absorption_at_1_per_μm_eV": 1.94, "onset_above_band_gap_eV": 0.18, "onset_of_direct_absorption_at_10_per_μm_eV": 3.27, "direct_absorption_at_589_nm_per_μm": 2.4, "efficiency_of_an_ideal_solar_cell_0.5_μm_thick_by_direct_absorption_percent": 23.0}, "structure": {"cell": {"a": 7.785, "b": 7.102, "c": 6.654}, "sites": [["Ag", "4b", 0.2411, 0.1729, 0], ["Cd", "2a", 0, 0.3583, 0.4805], ["Ge", "2a", 0, 0.6739, 0.9847], ["S", "2a", 0, 0.3818, 0.8652], ["S", "2a", 0, 0.6802, 0.3191], ["S", "4b", 0.2318, 0.8313, 0.8779]], "relaxed_in": "r²SCAN", "starting_structure": "a calculated one from the Materials Project"}, "ground_state": {"method": "r²SCAN", "program": "dft", "energy_above_hull_meV_per_atom": 0, "magnetic_order": "none"}, "notes_on_the_results": {"notes": ["Every transition is moved up by 0.68 eV, which makes the least direct gap 1.76 eV, as in HSE06. That is also its band gap.", "The transition across r²SCAN's least direct gap, at Γ, is allowed: its Kane energy 2|p|²/m is 1.3 eV, as a mean over polarisations (4.0 along a, 0.00 along b and 0.00 along c).", "Some polarisation reaches 1 per μm at 1.78 eV, and at 2.10 eV all of them do, a spread of 0.32 eV. By axis, it is first reached at 1.78 eV along a, 2.10 eV along b and 2.04 eV along c.", "Up to 9 eV, the mean ε₂, smoothed, has peaks of 7.2 at 7.1 eV and 7.4 at 8.0 eV.", "Light of 589 nm lies above the direct gap, so the index there is the real part of a complex one, which we haven't tested and which can change fast with the wavelength. The mean index rises by 0.0408 from 656 to 486 nm, for an Abbe number of 41.7, which doesn't count, since the crystal absorbs at or near those wavelengths.", "Sunlight (AM1.5G) offers 20.8 mA/cm² above the band gap of 1.76 eV, of which a film 500 nm thick on a mirror, with no reflection at its front, absorbs 17.1. With only the radiative loss of a perfect absorber with that gap, a film's efficiency would be 23.0%."]}, "run_times": {"this_property": ["HSE06 single point (16 atoms, 54 k-points): 2.4 min on 16 vCPUs (AMD EPYC).", "r²SCAN single point with independent-particle optics, 2 runs (16 atoms, 48 k-points): 65 s (1 k-point for the optics, 24 empty bands) and 22 min (69 empty bands) on 4 vCPUs (Intel Xeon).", "Together these used 2.2 vCPU-hours."]}}